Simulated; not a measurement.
{"series": "Ga adatoms on metals' fcc (110) faces", "what_changes": "the substrate's metal", "about": "These values are gathered from the members' own records, and the series may have further members that aren't given here. A pair of members is compared in the methods that have both. The methods disagree on it if two put it in opposite orders, each by more than any stated margin, and it's otherwise too close to tell if one is within that margin. Signs are counted likewise. A percentage is null where the mean size is within the margin. Agreement between methods doesn't show that they're right.", "quantities": [{"quantity": "barrier for hopping, in the easiest direction, in eV", "methods_and_checks": ["Plane-wave PAW in the DFT code. Sites and paths were searched on a learned potential that was corrected to each member's first method, and were converged in every semilocal one, while any hybrid's values are single points. A barrier for hopping is the highest saddle on the lowest route that was found from the adatom's lowest site to a copy of it, less that site's energy. On flat faces, mostly of metals, r²SCAN+rVV10's barriers have a median error of 26% against 87 measurements, which misses our mark of 20%."], "members": [{"member": "Al(110)", "r²SCAN+rVV10": 0.517, "PBEsol": 0.482, "RPBE": 0.424}, {"member": "Cu(110)", "r²SCAN+rVV10": 0.261, "PBEsol": 0.258, "RPBE": 0.204}, {"member": "Ag(110)", "r²SCAN+rVV10": 0.196, "PBEsol": 0.216, "RPBE": 0.141}, {"member": "Ir(110)", "note": "Its own record lists a doubt.", "PBEsol": 0.262, "r²SCAN+rVV10": 0.252, "RPBE": 0.188}], "agreement": {"margin": 0.02, "all methods": {"on_each_member's_sign": {"agree": 4, "disagree": 0}, "on_each_pair's_order": {"agree": 5, "disagree": 0, "too_close_to_tell": 1}}, "PBEsol against r²SCAN+rVV10": {"on_each_member's_sign": {"agree": 4, "disagree": 0}, "on_each_pair's_order": {"agree": 5, "disagree": 0, "too_close_to_tell": 1}, "mean_difference": -0.002, "mean_absolute_difference_as_percent_of_the_mean_size": 5.5, "mean_absolute_difference_in_changes_between_members_as_percent_of_their_mean_size": 18.3}, "RPBE against r²SCAN+rVV10": {"on_each_member's_sign": {"agree": 4, "disagree": 0}, "on_each_pair's_order": {"agree": 5, "disagree": 0, "too_close_to_tell": 1}, "mean_difference": -0.0673, "mean_absolute_difference_as_percent_of_the_mean_size": 21.9, "mean_absolute_difference_in_changes_between_members_as_percent_of_their_mean_size": 12.4}}}, {"quantity": "barrier for hopping, in any other direction, in eV", "methods_and_checks": ["Plane-wave PAW in the DFT code. Sites and paths were searched on a learned potential that was corrected to each member's first method, and were converged in every semilocal one, while any hybrid's values are single points. A barrier for hopping is the highest saddle on the lowest route that was found from the adatom's lowest site to a copy of it, less that site's energy. On flat faces, mostly of metals, r²SCAN+rVV10's barriers have a median error of 26% against 87 measurements, which misses our mark of 20%."], "members": [{"member": "Al(110)", "r²SCAN+rVV10": 0.806, "PBEsol": 0.785, "RPBE": 0.586}, {"member": "Cu(110)", "r²SCAN+rVV10": 0.899, "PBEsol": 0.896, "RPBE": 0.667}, {"member": "Ag(110)", "r²SCAN+rVV10": 0.763, "PBEsol": 0.787, "RPBE": 0.547}, {"member": "Ir(110)", "note": "Its own record lists a doubt.", "PBEsol": 1.02, "r²SCAN+rVV10": 0.99, "RPBE": 0.754}], "agreement": {"margin": 0.02, "all methods": {"on_each_member's_sign": {"agree": 4, "disagree": 0}, "on_each_pair's_order": {"agree": 5, "disagree": 0, "too_close_to_tell": 1}}, "PBEsol against r²SCAN+rVV10": {"on_each_member's_sign": {"agree": 4, "disagree": 0}, "on_each_pair's_order": {"agree": 5, "disagree": 0, "too_close_to_tell": 1}, "mean_difference": 0.0075, "mean_absolute_difference_as_percent_of_the_mean_size": 2.3, "mean_absolute_difference_in_changes_between_members_as_percent_of_their_mean_size": 23.3}, "RPBE against r²SCAN+rVV10": {"on_each_member's_sign": {"agree": 4, "disagree": 0}, "on_each_pair's_order": {"agree": 6, "disagree": 0}, "mean_difference": -0.226, "mean_absolute_difference_as_percent_of_the_mean_size": 26.1, "mean_absolute_difference_in_changes_between_members_as_percent_of_their_mean_size": 9.3}}}, {"quantity": "barrier for exchange with a surface atom, in eV", "methods_and_checks": ["Plane-wave PAW in the DFT code. Sites and paths were searched on a learned potential that was corrected to each member's first method, and were converged in every semilocal one, while any hybrid's values are single points. In an exchange the adatom takes a surface atom's place, and that atom becomes the adatom. On flat faces, mostly of metals, r²SCAN+rVV10's barriers have a median error of 26% against 87 measurements, which misses our mark of 20%."], "members": [{"member": "Al(110)", "r²SCAN+rVV10": 0.704, "PBEsol": 0.608, "RPBE": 0.595}, {"member": "Cu(110)", "r²SCAN+rVV10": 0.307, "PBEsol": 0.306, "RPBE": 0.25}, {"member": "Ag(110)", "r²SCAN+rVV10": 0.217, "PBEsol": 0.244, "RPBE": 0.16}, {"member": "Ir(110)", "note": "Its own record lists a doubt.", "PBEsol": 1.213, "r²SCAN+rVV10": 1.107, "RPBE": 1.013}], "agreement": {"margin": 0.02, "all methods": {"on_each_member's_sign": {"agree": 4, "disagree": 0}, "on_each_pair's_order": {"agree": 6, "disagree": 0}}, "PBEsol against r²SCAN+rVV10": {"on_each_member's_sign": {"agree": 4, "disagree": 0}, "on_each_pair's_order": {"agree": 6, "disagree": 0}, "mean_difference": 0.009, "mean_absolute_difference_as_percent_of_the_mean_size": 9.9, "mean_absolute_difference_in_changes_between_members_as_percent_of_their_mean_size": 20.7}, "RPBE against r²SCAN+rVV10": {"on_each_member's_sign": {"agree": 4, "disagree": 0}, "on_each_pair's_order": {"agree": 6, "disagree": 0}, "mean_difference": -0.0793, "mean_absolute_difference_as_percent_of_the_mean_size": 13.6, "mean_absolute_difference_in_changes_between_members_as_percent_of_their_mean_size": 6.3}}}, {"quantity": "adsorption energy, in eV", "methods_and_checks": ["Plane-wave PAW in the DFT code. Sites and paths were searched on a learned potential that was corrected to each member's first method, and were converged in every semilocal one, while any hybrid's values are single points. An adsorption energy is from the clean slab and the free atom, and is negative where the atom binds. Against 26 measured adsorption energies of metal atoms, nearly all on metals, r²SCAN+rVV10's median error is 26% (0.53 eV; always guessing the measured median gives 15%), and it binds too strongly in 21. That misses our mark of 10%."], "members": [{"member": "Al(110)", "r²SCAN+rVV10": -3.43, "PBEsol": -3.505, "RPBE": -2.776}, {"member": "Cu(110)", "r²SCAN+rVV10": -3.654, "PBEsol": -3.704, "RPBE": -2.763}, {"member": "Ag(110)", "r²SCAN+rVV10": -3.101, "PBEsol": -3.251, "RPBE": -2.277}, {"member": "Ir(110)", "note": "Its own record lists a doubt.", "PBEsol": -4.957, "r²SCAN+rVV10": -4.938, "RPBE": -3.919}], "agreement": {"margin": 0.02, "all methods": {"on_each_member's_sign": {"agree": 4, "disagree": 0}, "on_each_pair's_order": {"agree": 5, "disagree": 0, "too_close_to_tell": 1}}, "PBEsol against r²SCAN+rVV10": {"on_each_member's_sign": {"agree": 4, "disagree": 0}, "on_each_pair's_order": {"agree": 6, "disagree": 0}, "mean_difference": -0.0735, "mean_absolute_difference_as_percent_of_the_mean_size": 1.9, "mean_absolute_difference_in_changes_between_members_as_percent_of_their_mean_size": 7.3}, "RPBE against r²SCAN+rVV10": {"on_each_member's_sign": {"agree": 4, "disagree": 0}, "on_each_pair's_order": {"agree": 5, "disagree": 0, "too_close_to_tell": 1}, "mean_difference": 0.847, "mean_absolute_difference_as_percent_of_the_mean_size": 22.4, "mean_absolute_difference_in_changes_between_members_as_percent_of_their_mean_size": 20.3}}}]}